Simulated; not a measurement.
{"formula": "CaZnSb2", "space_group": "Pnma", "property": "orbital make-up of the electronic states", "method": {"name": "r²SCAN+rVV10, with Löwdin's projections of the states", "program": "our DFT code", "known_error": "In our tests on 61 crystals, our DFT code and VASP agreed within 0.05 eV on a centre and 1 point on a share nine times in ten, but another choice of orbitals often changes a share by 10 to 60% of itself, and typically moves a centre by 0.1 eV, or by 0.3 for an early metal's d and 0.7 for a metal's p."}, "notes": ["Our DFT code projects the states on free atoms' orbitals, made orthogonal by Löwdin's method, and our own script averages over energy, so counts and shares are approximate.", "A shell's centre is the mean energy of the middle 80% of its filled states, over all its element's atoms, and its marks are the means around their 10% and 90% points. Its count includes its share of the bonds, so a formally empty shell has one too.", "In our tests against measurement (in arXiv:1505.05245 and arXiv:2007.11150), r²SCAN put the d states of Zn and Cd 1.6 to 3.2 eV too high.", "Energies are from the Fermi level, and states are counted down to −17 eV. A shell may have gaps between its marks, so its centre is a mean and needn't be a level. Weight in a distant band can pull a mark far out, and the centre too.", "Densities of states are of both spins, and are converged to about 5%, except beside narrow peaks and in dips. Those at the Fermi level are averaged over about 0.1 eV, so beside a steep edge they take in its tail.", "The rest of the states lies in shells that aren't named, such as most elements' outer s, or in no orbital, as between the atoms. Most metals' empty p shells aren't projected on, so their neighbours' counts and shares take in part of that weight.", "The empty d shell of Ca is projected on for the shares, and not for the counts.", "The d shell of Ca is wide enough to take in part of the neighbours' states, so its weight at the Fermi level can be too high.", "These states are calculated without spin–orbit coupling, which would split Sb 5p."], "structure": {"cell": {"a": 21.848, "b": 4.303, "c": 4.322}, "sites": [["Ca", "4c", 0.1144, 0.25, 0.2329], ["Zn", "4c", 0.25, 0.25, 0.7331], ["Sb", "4c", 0.0011, 0.25, 0.7261], ["Sb", "4c", 0.3282, 0.25, 0.2334]], "relaxed_in": "r²SCAN+rVV10", "starting_structure": "a guess, made by putting other elements into another crystal's structure, and relaxing or resizing it with learned potentials"}, "values": {"filled_shells": {"Zn 3d": {"electrons_per_atom": 10.0, "centre_eV": -8.03, "lower_mark_eV": -8.2, "upper_mark_eV": -7.8}, "Sb 5s": {"electrons_per_atom": 1.8, "centre_eV": -9.46, "lower_mark_eV": -11.3, "upper_mark_eV": -4.8}, "Sb 5p": {"electrons_per_atom": 4.2, "centre_eV": -2.87, "lower_mark_eV": -6.1, "upper_mark_eV": -1.0}}, "states_at_the_fermi_level_per_eV_per_atom": 0.07, "mean_states_per_eV_per_atom_in_ranges_from_the_fermi_level": {"−1.5 to 0 eV": 0.36, "−0.3 to 0 eV": 0.11, "0 to 0.3 eV": 0.041, "0 to 1.5 eV": 0.25}, "shares_at_the_fermi_level_percent": {"Sb 5p": 55, "Ca 3d": 31, "Sb 5s": 1, "the rest": 12}, "states_at_the_fermi_level_per_eV_per_atom_of_its_element": {"Ca 3d": 0.088, "Zn 3d": 0.001, "Sb 5s": 0.002, "Sb 5p": 0.077}}, "ground_state": {"method": "r²SCAN+rVV10", "program": "our DFT code", "energy_above_hull_meV_per_atom": 16, "magnetic_order": "none"}, "notes_on_the_results": {"notes": ["Within 1.5 eV of the Fermi level the density of states, per eV and atom and averaged over about 0.1 eV, is highest (0.89) at the upper end of that range. Within 1.5 eV of the Fermi level it is lowest (0.035) at +0.05 eV."]}, "run_times": {"this_property": ["Our DFT code, r²SCAN+rVV10 single point with density of states, 2 runs (16 atoms, 192 k-points, 675-point k-mesh for the density of states): 52 to 55 s each on 16 vCPUs (AMD EPYC).", "Of these, the runs added for the analysis of the shells (methods run: r²SCAN+rVV10) used 15 vCPU-minutes.", "Of these, the runs added for the analysis of the Fermi level (methods run: r²SCAN+rVV10) used 14 vCPU-minutes.", "A calculation may also rest on runs that weren't added for it."]}}